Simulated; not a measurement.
{"formula": "SrVF7", "space_group": "P2_1/m", "property": "relaxed structure and formation energy", "method": {"name": "r²SCAN", "program": "dft", "known_error": "On oxides and halides in our tests, it missed measured formation enthalpies by 0.07 eV per atom and volumes by 1% on average. Its competing phases and elements may have used any of our builds. Put on one zero, their energies agreed within 0.13 meV per atom in nine of ten, but about one magnetic run in fifty ended in another state."}, "notes": ["A learned potential took the relaxation's first steps, and DFT finished it. No distortion of lower symmetry was looked for, except any that an order of spins or orbitals brings, so the crystal may be unstable against one.", "The hull is built from a list of measured and predicted phases of these elements, in the same method. Most of those were relaxed by a learned potential and then loosely by DFT, which in a few left the potential's cell as it was.", "In our tests the cohesive energies of 22 transition metals missed by 0.4 eV per atom on average, and a compound carries its elements' errors in proportion.", "A label such as F1 counts that element's sites, in the structure's order.", "The formation energy is relative to fcc Sr (ferromagnetic in r²SCAN, unlike the real metal; the moments lower that metal by about 8 meV per Sr atom), bcc V and F₂ molecules.", "Our list of phases has no other structure of this formula, so none was compared.", "The gap of a halide in r²SCAN is typically 25 to 35% too narrow, by our tests."], "values": {"formation_energy_eV_per_atom": -3.34, "energy_above_hull_meV_per_atom": 60, "cohesive_energy_eV_per_atom": 4.74, "band_gap_eV": 2.66, "gap_is_direct": false, "least_direct_gap_eV": 2.68, "density_g_per_cm3": 4.09, "volume_Å3_per_atom": 12.25, "magnetic_order": "none", "dimensions_of_bonding": 3, "is_polar": false, "nearest_neighbours_Å": {"V–F": 1.78, "Sr–F": 2.48}, "neighbours": {"Sr": "10 F at 2.48 to 2.71 Å", "V": "7 F at 1.78 to 1.94 Å", "F1, F3 and F5": "1 V at 1.78 to 1.87 Å and 1 Sr at 2.48 to 2.65 Å", "F2 and F4": "1 V at 1.91 to 1.94 Å and 2 Sr at 2.52 to 2.71 Å"}, "shortest_distances_of_other_pairs_Å": {"Sr–V": 3.5}, "lowest_mixture_of_other_formulas": [{"formula": "SrV2F12", "space_group": "P-1", "share_of_atoms": 0.833, "formation_energy_eV_per_atom": -3.232, "structure_is_by_analogy": true}, {"formula": "SrF2", "space_group": "Fm-3m", "share_of_atoms": 0.167, "formation_energy_eV_per_atom": -4.24, "structure_is_from": "the Materials Project"}], "energy_above_that_mixture_meV_per_atom": 60}, "structure": {"cell": {"a": 4.751, "b": 7.094, "c": 6.562, "beta": 94.73}, "sites": [["Sr", "2e", 0.0328, 0.25, 0.3232], ["V", "2e", 0.458, 0.25, 0.7851], ["F", "2e", 0.1748, 0.25, 0.9499], ["F", "2e", 0.5633, 0.25, 0.51], ["F", "2e", 0.6407, 0.25, 0.0483], ["F", "4f", 0.1886, 0.0777, 0.6483], ["F", "4f", 0.3367, 0.5409, 0.2143]], "relaxed_in": "r²SCAN", "before_relaxation": {"source": "a guess, made by putting other elements into another crystal's structure, and relaxing or resizing it with learned potentials", "space_group": "P2_1/m", "cell": {"a": 4.773, "b": 7.049, "c": 6.557, "beta": 94.84}, "sites": [["Sr", "2e", 0.0346, 0.25, 0.3199], ["V", "2e", 0.4602, 0.25, 0.7824], ["F", "2e", 0.1784, 0.25, 0.9502], ["F", "2e", 0.5634, 0.25, 0.5067], ["F", "2e", 0.6435, 0.25, 0.0476], ["F", "4f", 0.1921, 0.0761, 0.6476], ["F", "4f", 0.3305, 0.5392, 0.2161]]}}, "notes_on_the_results": {"notes": ["Through its 10 F, Sr shares a face with 1 V, edges with 2 Sr, and corners with 2 Sr and 7 V. Through its 7 F, V shares a face with 1 Sr, and corners with 7 Sr.", "The relaxed crystal is itself among the listed phases, one built by analogy with a form of SrTaF₇.", "No moments survive from a start with parallel spins.", "The band gap is indirect, from Γ to the zone-boundary point k = (0, 0, 0.5). The least direct gap lies at Γ. Here k is in the reciprocal axes of the conventional cell."]}, "run_times": {"relaxation_and_ground_state": ["The learned potential PET-OMat, first guess at the structure, which DFT may not use (18 atoms): 10 s on 4 vCPUs (AMD EPYC).", "r²SCAN single point (18 atoms, 40 k-points, spin-polarised): 11 s on 4 vCPUs (AMD EPYC).", "r²SCAN single point (18 atoms, 200 k-points): 10 s on 16 vCPUs (Intel Xeon).", "r²SCAN relaxation (18 atoms, 40 k-points, 7 steps): 8 s on 16 vCPUs (Intel Xeon).", "r²SCAN single point with band energies (18 atoms, 40 k-points, bands at 100 k-points): 9 s on 16 vCPUs (Intel Xeon).", "r²SCAN single point with band energies (18 atoms, 40 k-points, bands at 25 k-points): 17 s on 4 vCPUs (Intel Xeon).", "Together these used 9.7 vCPU-minutes."]}}